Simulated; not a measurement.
{"formula": "Ca3As2", "space_group": "P-3m1", "property": "surface energy and band edges", "of": {"face": "(1 0 -1 0)", "termination": "half a plane of Ca, with CaAs at 1.38 Å beneath it as cut"}, "method": {"name": "r²SCAN+rVV10 on a slab, with HSE06 for the band edges that are marked so", "program": "dft", "known_error": "In our tests on ten faces, ionisation energies were on average 0.4 eV off in HSE06 and 0.8 in r²SCAN, and up to 1.1 and 1.7 too low (MgO), and seven faces' affinities 0.3 and 0.4 eV off on average, and up to 0.9 and 1.2; the surface energy is untested."}, "notes": ["The band edges are the crystal's own, and leave out the face's states in the gap.", "The cut leaves half of one plane on each side, and a face that ends in a whole plane can have very different values.", "The cut breaks 14.8 Ca–As (2.87 to 3.19 Å) bonds per nm², for the two new faces together.", "The slab is bare and stoichiometric. A learned potential (PET-OMat) chose its cut and starting positions, from which r²SCAN+rVV10 relaxed it, with its middle held. A reconstruction may have been missed.", "The remaining notes are on the crystal's structure and ground state.", "The gap in r²SCAN+rVV10 is typically 20 to 30% too narrow, by our tests."], "caution": "The crystal's structure or ground state is in some doubt; see the notes after the results.", "structure": {"cell": {"a": 4.787, "c": 7.043}, "sites": [["Ca", "1a", 0, 0, 0], ["Ca", "2d", "1/3", "2/3", 0.3379], ["As", "2d", "1/3", "2/3", 0.7732]], "relaxed_in": "r²SCAN+rVV10", "starting_structure": "a calculated one from the Alexandria database", "slab": {"atoms": 60, "thickness_A": 24.9, "surface_cell": {"a": 4.79, "b": 14.09, "gamma": 90.0}}}, "values": {"surface_energy_J_per_m2": 0.86, "ionisation_energy_eV": 3.3, "electron_affinity_eV": 1.83, "ionisation_energy_hse06_eV": 3.37, "electron_affinity_hse06_eV": 1.57, "gap_at_face_eV": 0.99, "empty_surface_states_below_conduction_bottom_eV": 0.47, "tensile_surface_stress_averaged_over_directions_N_per_m": 0.1, "outer_atoms_move_out_from_slab_middle_A": {"Ca": -0.59}}, "ground_state": {"method": "r²SCAN+rVV10", "program": "dft", "energy_above_hull_meV_per_atom": 22, "magnetic_order": "none"}, "notes_on_the_results": {"notes": ["Relaxing forms new Ca–As bonds of 2.84 Å in place of severed ones.", "The remaining notes are on the crystal's structure and ground state.", "The crystal lies 22 meV per atom above another structure of this formula, one from our own calculations in space group Pnma."]}, "run_times": {"this_property": ["The learned potential PET-OMat, first guess at the structure, which DFT may not use (5 atoms): 9 s on 4 vCPUs (AMD EPYC).", "The learned potential PET-OMat, screening and relaxations of candidate slabs, 3 runs (at most 128 atoms): from 31 s (1 face) to 2.8 min (12 faces) on 16 vCPUs, summing to 4.2 min.", "r²SCAN+rVV10 relaxation in a fixed cell (10 atoms, 16 k-points, cell with vacuum, 3 steps): 14 s on 4 vCPUs (Intel Xeon).", "r²SCAN+rVV10 relaxation in a fixed cell, 5 runs (cell with vacuum): from 15 s (15 atoms, 16 k-points, 2 steps) to 82 s (60 atoms, 10 k-points, 6 steps) on 16 vCPUs (Intel Xeon), summing to 3.2 min.", "r²SCAN+rVV10 single point, 7 runs: from 6 s (5 atoms, 100 k-points) to 23 s (10 atoms, 108 k-points) on 4 vCPUs (Intel Xeon), summing to 82 s.", "r²SCAN+rVV10 single point, 5 runs (cell with vacuum): from 12 s (20 atoms, 15 k-points) to 80 s (60 atoms, 12 k-points) on 16 vCPUs, summing to 2.9 min.", "r²SCAN+rVV10 single point with band energies, 3 runs (cell with vacuum): from 14 s (15 atoms, 25 k-points, bands at 12 k-points) to 3.6 min (60 atoms, 12 k-points, bands at 18 k-points) on 16 vCPUs (Intel Xeon), summing to 5.2 min.", "r²SCAN+rVV10 single point with band energies, 2 runs (5 atoms, bands at 1 k-point): 6 s (75 k-points) and 7 s (144 k-points) on 4 vCPUs (Intel Xeon).", "HSE06 single point with band energies (5 atoms, 144 k-points, bands at 1 k-point): 24 s on 16 vCPUs (AMD EPYC).", "HSE06 single point, 3 runs (cell with vacuum): from 13 s (10 atoms, 9 k-points) to 6.4 min (40 atoms, 8 k-points) on 16 vCPUs (Intel Xeon), summing to 7.3 min.", "Together these used 6.3 vCPU-hours.", "These runs were for 3 cuts of its faces together."]}}